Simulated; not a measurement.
{"material": "amorphous Ti₀.₈Zr₀.₂O₂ on Ge", "family": "amorphous insulators on silicon, germanium and other cubic channels", "design": {"channel": "Ge", "host": "Ti", "guest": "Zr", "share": 0.2, "nitrogen": 0}, "what": "one periodic stack of amorphous Ti₀.₈Zr₀.₂O₂ and Ge(001), with two interfaces", "formula": "Ti32Zr8Ge88O96", "method": "A stack is periodic, with two abrupt interfaces on Ge(001), and has no native oxide, interlayer, hydrogen or fixed charge. The insulator has just enough extra anions to take the electrons of the faces' cut bonds. The insulator was melted and quenched between the faces by the learned potential PET-MAD, with every mass set to 25 u, under restraints that keep the channel whole, its back bonds free of anions, the anions apart and the film unpolarised. Then r²SCAN relaxed it for up to about eight steps at one k-point, with the channel's inner planes held, and lined up the two sides by the potentials at their atoms. The insulator's edges are medians over 6 cells of the glass alone, which PET-MAD quenched and r²SCAN relaxed. They are from PBE0 with 1/ε∞ of exact exchange, in one snapshot of PET-MAD's zero-point and 300 K vibrations. The channel's edges are HSE06's at r²SCAN's lattice, with the valence edge raised as spin–orbit coupling raises r²SCAN's. The code is our DFT code, but for the channel's lattice and spin–orbit shift and the glass's ε∞, which are VASP's.", "check_against_measurements": {"summary": "This method failed its check, against internal photoemission from one group on 12 channels and photoemission from seven groups on silicon. Between channels, a change in the insulator's conduction edge over the channel's valence edge was 0.68 eV off (root mean square), where 0.5 was allowed and predicting no change gives 0.70. A change of insulator was 0.69 eV off for electrons, against 0.64, and 0.87 for holes, against 0.92. Without silica, both were about twice as far off as predicting no change. Against internal photoemission, the conduction edges of insulators other than silica lay 0.5 eV too low on silicon, on average, and 0.5 eV too high on germanium. Barriers for holes were 0.7 eV too high on average, and Al₂O₃'s and HfO₂'s on silicon 0.9 to 2.3 eV too high. Nine of the alloy channels weren't compared, SiGe among them. The channel's gap, which the barrier for electrons subtracts, is unchecked, as are the density, the permittivity and the bonds.", "properties": {}}, "caveats": ["The potential feels no long-range field, and it sets where the ions near the interface end up, and so the interface's dipole. Melting eight pairs again in r²SCAN moved their mean barriers by up to 0.7 eV, and the standard errors leave that out.", "A stack has a gap if r²SCAN gives it over 0.3 eV at its one k-point. The others are averaged in, and the mean is unsound if they are the majority.", "By our own rule, a cell is partly crystallised if its cations' strongest Bragg peak is over half a perfect crystal's. Glassy ones have 0.15 to 0.4 of it, and some lie between.", "The hybrid's gaps of these glasses can miss those of real films by about 2 eV either way. Silica's is 9.9 eV against a measured 8.9 (Afanas'ev and Stesmans, 2000)."], "this_stack": {"electron_barrier_ev": 1.124, "hole_barrier_ev": 3.037, "r2scan_gap_at_one_k_point_ev": 0.105}, "mean_of_all_stacks": {"electron_barrier_ev": 1.219, "hole_barrier_ev": 2.943, "percent_with_a_gap": 90.0}, "partly_crystallised": false, "strongest_bragg_peak_of_the_cations": 0.171, "mean_atom_of_the_channel_faces": {"bonds_to_insulator_anions": 2.125, "bonds_to_insulator_cations": 0.062, "bonds_along_the_face": 0.0, "share_with_under_four_bonds": 0.062}, "largest_force_left_ev_angstrom": 0.075, "quench_ps": 14.1, "structure_from_learned_potential": {"lattice_angstrom": [[11.361, 0.0, 0.0], [0.0, 11.361, 0.0], [0.0, 0.0, 31.788]], "sites_fractional": [["Ge", 0.9777, 0.9831, 0.4471], ["Ge", 0.2759, 0.2653, 0.4546], ["Ge", 0.0307, 0.5516, 0.4536], ["Ge", 0.2398, 0.7529, 0.4384], ["Ge", 0.4416, 0.9622, 0.4573], ["Ge", 0.7275, 0.2629, 0.4425], ["Ge", 0.4653, 0.4943, 0.4485], ["Ge", 0.7736, 0.7686, 0.4458], ["Ge", 0.1235, 0.3795, 0.4118], ["Ge", 0.3724, 0.1215, 0.4062], ["Ge", 0.1159, 0.8839, 0.399], ["Ge", 0.3666, 0.6246, 0.3988], ["Ge", 0.608, 0.3904, 0.4006], ["Ge", 0.868, 0.1307, 0.4049], ["Ge", 0.6114, 0.8768, 0.4103], ["Ge", 0.8837, 0.6303, 0.4013], ["Ge", 0.001, 0.2535, 0.3618], ["Ge", 0.2498, 0.0048, 0.358], ["Ge", 0.0008, 0.7526, 0.3554], ["Ge", 0.2431, 0.4933, 0.3586], ["Ge", 0.4968, 0.2471, 0.3586], ["Ge", 0.7428, 0.9995, 0.3612], ["Ge", 0.5016, 0.7505, 0.3595], ["Ge", 0.7513, 0.5032, 0.3587], ["Ge", 0.125, 0.125, 0.3127], ["Ge", 0.375, 0.375, 0.3127], ["Ge", 0.125, 0.625, 0.3127], ["Ge", 0.375, 0.875, 0.3127], ["Ge", 0.625, 0.125, 0.3127], ["Ge", 0.875, 0.375, 0.3127], ["Ge", 0.625, 0.625, 0.3127], ["Ge", 0.875, 0.875, 0.3127], ["Ge", 0.0, 0.0, 0.268], ["Ge", 0.25, 0.25, 0.268], ["Ge", 0.0, 0.5, 0.268], ["Ge", 0.25, 0.75, 0.268], ["Ge", 0.5, 0.0, 0.268], ["Ge", 0.75, 0.25, 0.268], ["Ge", 0.5, 0.5, 0.268], ["Ge", 0.75, 0.75, 0.268], ["Ge", 0.125, 0.375, 0.2234], ["Ge", 0.375, 0.125, 0.2234], ["Ge", 0.125, 0.875, 0.2234], ["Ge", 0.375, 0.625, 0.2234], ["Ge", 0.625, 0.375, 0.2234], ["Ge", 0.875, 0.125, 0.2234], ["Ge", 0.625, 0.875, 0.2234], ["Ge", 0.875, 0.625, 0.2234], ["Ge", 0.0, 0.25, 0.1787], ["Ge", 0.25, 0.0, 0.1787], ["Ge", 0.0, 0.75, 0.1787], ["Ge", 0.25, 0.5, 0.1787], ["Ge", 0.5, 0.25, 0.1787], ["Ge", 0.75, 0.0, 0.1787], ["Ge", 0.5, 0.75, 0.1787], ["Ge", 0.75, 0.5, 0.1787], ["Ge", 0.125, 0.125, 0.134], ["Ge", 0.375, 0.375, 0.134], ["Ge", 0.125, 0.625, 0.134], ["Ge", 0.375, 0.875, 0.134], ["Ge", 0.625, 0.125, 0.134], ["Ge", 0.875, 0.375, 0.134], ["Ge", 0.625, 0.625, 0.134], ["Ge", 0.875, 0.875, 0.134], ["Ge", 0.9949, 0.0066, 0.0897], ["Ge", 0.2479, 0.2536, 0.087], ["Ge", 0.0015, 0.4954, 0.0871], ["Ge", 0.2546, 0.7463, 0.091], ["Ge", 0.5009, 0.9965, 0.0893], ["Ge", 0.7643, 0.2389, 0.09], ["Ge", 0.505, 0.4957, 0.0881], ["Ge", 0.7504, 0.7488, 0.0875], ["Ge", 0.1115, 0.3618, 0.0377], ["Ge", 0.3753, 0.1214, 0.0452], ["Ge", 0.1228, 0.8744, 0.0521], ["Ge", 0.3717, 0.6179, 0.0453], ["Ge", 0.6417, 0.3662, 0.048], ["Ge", 0.9097, 0.1507, 0.0402], ["Ge", 0.6247, 0.8739, 0.0426], ["Ge", 0.8743, 0.6215, 0.0423], ["Ge", 0.0307, 0.3327, 0.9502], ["Ge", 0.2566, 0.9767, 0.0045], ["Ge", 0.0258, 0.7394, 0.0048], ["Ge", 0.2248, 0.524, 0.9918], ["Ge", 0.5336, 0.221, 0.0065], ["Ge", 0.7508, 0.0237, 0.006], ["Ge", 0.4735, 0.7628, 0.9978], ["Ge", 0.7353, 0.5043, 0.9971], ["O", 0.6427, 0.1239, 0.9848], ["Ti", 0.8944, 0.6095, 0.7954], ["O", 0.1463, 0.8537, 0.7995], ["O", 0.9553, 0.5348, 0.5015], ["O", 0.8727, 0.6875, 0.5697], ["O", 0.9854, 0.8461, 0.6342], ["Ti", 0.2946, 0.5949, 0.6758], ["Ti", 0.8174, 0.5568, 0.6948], ["O", 0.7963, 0.629, 0.7505], ["O", 0.3049, 0.5442, 0.8053], ["O", 0.197, 0.3452, 0.5927], ["O", 0.4536, 0.2525, 0.7301], ["O", 0.5146, 0.5737, 0.4922], ["O", 0.9181, 0.36, 0.6061], ["Ti", 0.0667, 0.7945, 0.8405], ["O", 0.9695, 0.8216, 0.9627], ["Ti", 0.9709, 0.0656, 0.544], ["O", 0.3601, 0.8692, 0.9841], ["O", 0.0557, 0.1973, 0.8451], ["O", 0.8073, 0.9176, 0.8804], ["O", 0.6723, 0.7814, 0.7957], ["Ti", 0.1897, 0.5242, 0.767], ["Ti", 0.3468, 0.1093, 0.5413], ["O", 0.0446, 0.5863, 0.7831], ["O", 0.4689, 0.3516, 0.8036], ["O", 0.7326, 0.5127, 0.6458], ["O", 0.5455, 0.0883, 0.8042], ["O", 0.4898, 0.988, 0.9284], ["O", 0.6812, 0.2872, 0.5762], ["O", 0.4649, 0.9311, 0.6406], ["O", 0.0603, 0.0734, 0.7723], ["O", 0.1616, 0.6675, 0.8607], ["O", 0.5013, 0.7181, 0.9451], ["O", 0.5991, 0.895, 0.8578], ["Ti", 0.698, 0.1613, 0.8099], ["O", 0.5184, 0.4061, 0.6442], ["Ti", 0.2414, 0.2837, 0.6934], ["O", 0.4602, 0.4974, 0.724], ["O", 0.9694, 0.4053, 0.8933], ["O", 0.9748, 0.0725, 0.9309], ["Ti", 0.761, 0.3686, 0.6165], ["O", 0.8851, 0.9438, 0.5625], ["Ti", 0.8228, 0.5925, 0.5286], ["O", 0.8544, 0.4931, 0.8332], ["O", 0.8907, 0.4207, 0.7091], ["O", 0.336, 0.1955, 0.655], ["O", 0.9039, 0.7568, 0.8222], ["O", 0.0451, 0.884, 0.7204], ["Ti", 0.5442, 0.5717, 0.5492], ["O", 0.5924, 0.4408, 0.907], ["O", 0.7199, 0.8399, 0.6238], ["O", 0.3358, 0.847, 0.4682], ["O", 0.2862, 0.0272, 0.5873], ["O", 0.4014, 0.5523, 0.8767], ["Ti", 0.05, 0.7685, 0.6759], ["O", 0.3576, 0.5162, 0.961], ["O", 0.2652, 0.2514, 0.815], ["Ti", 0.9416, 0.3205, 0.8403], ["Ti", 0.7365, 0.7988, 0.8488], ["Ti", 0.5343, 0.3769, 0.7507], ["O", 0.2136, 0.0035, 0.9515], ["O", 0.1318, 0.4763, 0.9443], ["Ti", 0.1218, 0.2285, 0.7854], ["O", 0.4433, 0.6446, 0.6591], ["O", 0.0491, 0.1427, 0.5859], ["Zr", 0.3751, 0.3502, 0.6072], ["Ti", 0.8347, 0.544, 0.8939], ["O", 0.1774, 0.4298, 0.8563], ["Ti", 0.098, 0.5278, 0.8908], ["Ti", 0.3369, 0.0278, 0.6419], ["Zr", 0.5578, 0.7839, 0.6356], ["O", 0.1041, 0.2598, 0.6692], ["O", 0.1838, 0.6926, 0.6542], ["Ti", 0.0642, 0.2834, 0.612], ["O", 0.8712, 0.1559, 0.7185], ["Zr", 0.394, 0.1702, 0.7813], ["O", 0.1435, 0.657, 0.4679], ["Ti", 0.5631, 0.5203, 0.6776], ["Zr", 0.1278, 0.1006, 0.8955], ["Zr", 0.6462, 0.0062, 0.9062], ["Zr", 0.9028, 0.0083, 0.7453], ["Ti", 0.9251, 0.9285, 0.9234], ["O", 0.6444, 0.1772, 0.4807], ["O", 0.7454, 0.6864, 0.492], ["O", 0.7797, 0.3597, 0.4846], ["O", 0.874, 0.8765, 0.465], ["O", 0.6992, 0.5141, 0.555], ["O", 0.2856, 0.0348, 0.8773], ["O", 0.9633, 0.6311, 0.8964], ["O", 0.6679, 0.4388, 0.7184], ["O", 0.4471, 0.0214, 0.5085], ["O", 0.9961, 0.3281, 0.7861], ["O", 0.2497, 0.9667, 0.6848], ["Ti", 0.4924, 0.557, 0.9353], ["O", 0.8603, 0.1664, 0.5289], ["O", 0.2388, 0.6255, 0.7282], ["O", 0.1926, 0.3728, 0.7464], ["O", 0.2822, 0.4317, 0.6661], ["O", 0.654, 0.6807, 0.6881], ["O", 0.5406, 0.7071, 0.5803], ["O", 0.4852, 0.2729, 0.958], ["O", 0.7295, 0.666, 0.8797], ["O", 0.4152, 0.7617, 0.8119], ["O", 0.6291, 0.1666, 0.8811], ["O", 0.2368, 0.1586, 0.7405], ["Zr", 0.195, 0.9712, 0.7457], ["O", 0.7903, 0.0436, 0.794], ["O", 0.5543, 0.8641, 0.7359], ["Ti", 0.538, 0.2933, 0.9053], ["O", 0.425, 0.2189, 0.5694], ["Ti", 0.86, 0.8252, 0.5983], ["O", 0.0494, 0.9106, 0.88], ["O", 0.5922, 0.5489, 0.984], ["O", 0.3553, 0.9889, 0.7766], ["O", 0.1443, 0.2434, 0.9289], ["O", 0.2539, 0.1878, 0.5021], ["Ti", 0.6891, 0.7771, 0.7352], ["Ti", 0.7288, 0.2502, 0.5235], ["Ti", 0.3333, 0.6802, 0.8504], ["O", 0.3325, 0.7952, 0.8908], ["O", 0.0458, 0.027, 0.4943], ["O", 0.3761, 0.3794, 0.4697], ["O", 0.8069, 0.2486, 0.8424], ["O", 0.7417, 0.2722, 0.6617], ["O", 0.7699, 0.9621, 0.9542], ["O", 0.4315, 0.4808, 0.5703], ["O", 0.3959, 0.3098, 0.8823], ["Ti", 0.3416, 0.9357, 0.9169], ["O", 0.7994, 0.8805, 0.7226], ["O", 0.8087, 0.4935, 0.9482], ["Zr", 0.5118, 0.8968, 0.7958], ["Ti", 0.7885, 0.2965, 0.7146], ["Ti", 0.3366, 0.4059, 0.8426], ["O", 0.686, 0.2628, 0.7653], ["O", 0.1552, 0.6666, 0.9869], ["O", 0.9405, 0.6527, 0.6825]]}, "structure_after_r2scan": {"lattice_angstrom": [[11.361, 0.0, 0.0], [0.0, 11.361, 0.0], [0.0, 0.0, 31.788]], "sites_fractional": [["Ge", 0.9805, 0.9816, 0.444], ["Ge", 0.2802, 0.2656, 0.4521], ["Ge", 0.0338, 0.5499, 0.4513], ["Ge", 0.2415, 0.7508, 0.4364], ["Ge", 0.4426, 0.961, 0.4546], ["Ge", 0.7302, 0.2569, 0.4387], ["Ge", 0.4729, 0.4901, 0.446], ["Ge", 0.7764, 0.7671, 0.4461], ["Ge", 0.1262, 0.3788, 0.4114], ["Ge", 0.3731, 0.1201, 0.405], ["Ge", 0.1178, 0.8813, 0.3974], ["Ge", 0.3703, 0.6224, 0.3984], ["Ge", 0.6118, 0.3871, 0.3988], ["Ge", 0.8714, 0.1288, 0.4029], ["Ge", 0.6128, 0.8734, 0.4111], ["Ge", 0.8836, 0.6292, 0.4014], ["Ge", 0.0027, 0.2539, 0.3604], ["Ge", 0.2501, 0.0042, 0.3567], ["Ge", 0.9996, 0.751, 0.3547], ["Ge", 0.244, 0.4927, 0.358], ["Ge", 0.4968, 0.2459, 0.3574], ["Ge", 0.7431, 0.9975, 0.3605], ["Ge", 0.5026, 0.7505, 0.3587], ["Ge", 0.7526, 0.5032, 0.3576], ["Ge", 0.125, 0.125, 0.3127], ["Ge", 0.375, 0.375, 0.3127], ["Ge", 0.125, 0.625, 0.3127], ["Ge", 0.375, 0.875, 0.3127], ["Ge", 0.625, 0.125, 0.3127], ["Ge", 0.875, 0.375, 0.3127], ["Ge", 0.625, 0.625, 0.3127], ["Ge", 0.875, 0.875, 0.3127], ["Ge", 0.0, 0.0, 0.268], ["Ge", 0.25, 0.25, 0.268], ["Ge", 0.0, 0.5, 0.268], ["Ge", 0.25, 0.75, 0.268], ["Ge", 0.5, 0.0, 0.268], ["Ge", 0.75, 0.25, 0.268], ["Ge", 0.5, 0.5, 0.268], ["Ge", 0.75, 0.75, 0.268], ["Ge", 0.125, 0.375, 0.2234], ["Ge", 0.375, 0.125, 0.2234], ["Ge", 0.125, 0.875, 0.2234], ["Ge", 0.375, 0.625, 0.2234], ["Ge", 0.625, 0.375, 0.2234], ["Ge", 0.875, 0.125, 0.2234], ["Ge", 0.625, 0.875, 0.2234], ["Ge", 0.875, 0.625, 0.2234], ["Ge", 0.0, 0.25, 0.1787], ["Ge", 0.25, 0.0, 0.1787], ["Ge", 0.0, 0.75, 0.1787], ["Ge", 0.25, 0.5, 0.1787], ["Ge", 0.5, 0.25, 0.1787], ["Ge", 0.75, 0.0, 0.1787], ["Ge", 0.5, 0.75, 0.1787], ["Ge", 0.75, 0.5, 0.1787], ["Ge", 0.125, 0.125, 0.134], ["Ge", 0.375, 0.375, 0.134], ["Ge", 0.125, 0.625, 0.134], ["Ge", 0.375, 0.875, 0.134], ["Ge", 0.625, 0.125, 0.134], ["Ge", 0.875, 0.375, 0.134], ["Ge", 0.625, 0.625, 0.134], ["Ge", 0.875, 0.875, 0.134], ["Ge", 0.9953, 0.0064, 0.0899], ["Ge", 0.2486, 0.2502, 0.087], ["Ge", 0.9991, 0.4964, 0.0869], ["Ge", 0.2532, 0.7473, 0.0907], ["Ge", 0.5017, 0.9961, 0.089], ["Ge", 0.7623, 0.2406, 0.0901], ["Ge", 0.5053, 0.4952, 0.0879], ["Ge", 0.751, 0.749, 0.0875], ["Ge", 0.1133, 0.3635, 0.0386], ["Ge", 0.3762, 0.1203, 0.0439], ["Ge", 0.1238, 0.877, 0.0506], ["Ge", 0.3745, 0.6211, 0.0449], ["Ge", 0.6411, 0.3665, 0.0465], ["Ge", 0.9127, 0.1554, 0.0415], ["Ge", 0.63, 0.8778, 0.0418], ["Ge", 0.8752, 0.6242, 0.041], ["Ge", 0.0432, 0.3342, 0.9481], ["Ge", 0.2608, 0.9745, 0.0032], ["Ge", 0.0279, 0.7414, 0.0038], ["Ge", 0.2287, 0.5281, 0.9909], ["Ge", 0.5333, 0.2219, 0.0057], ["Ge", 0.7546, 0.0308, 0.0057], ["Ge", 0.4791, 0.7652, 0.9976], ["Ge", 0.7398, 0.5032, 0.9959], ["O", 0.643, 0.126, 0.9835], ["Ti", 0.9027, 0.6101, 0.793], ["O", 0.1543, 0.8586, 0.7966], ["O", 0.9595, 0.5298, 0.4996], ["O", 0.8934, 0.6822, 0.5714], ["O", 0.9972, 0.8546, 0.6324], ["Ti", 0.3008, 0.5964, 0.6706], ["Ti", 0.8254, 0.5573, 0.6915], ["O", 0.8052, 0.629, 0.7475], ["O", 0.3093, 0.5442, 0.801], ["O", 0.2058, 0.3477, 0.5872], ["O", 0.4695, 0.2498, 0.7264], ["O", 0.533, 0.5676, 0.489], ["O", 0.9258, 0.3713, 0.5976], ["Ti", 0.0741, 0.7989, 0.8379], ["O", 0.9738, 0.8205, 0.9602], ["Ti", 0.9775, 0.0614, 0.5397], ["O", 0.3621, 0.866, 0.9823], ["O", 0.0619, 0.1954, 0.8427], ["O", 0.8139, 0.9199, 0.879], ["O", 0.684, 0.7853, 0.7932], ["Ti", 0.1969, 0.5254, 0.7621], ["Ti", 0.3497, 0.1087, 0.5385], ["O", 0.0518, 0.5876, 0.7784], ["O", 0.4776, 0.3541, 0.7986], ["O", 0.7412, 0.5191, 0.6419], ["O", 0.5581, 0.093, 0.801], ["O", 0.4939, 0.986, 0.9269], ["O", 0.6884, 0.2852, 0.5713], ["O", 0.4737, 0.9326, 0.6355], ["O", 0.0687, 0.0767, 0.767], ["O", 0.1669, 0.6691, 0.857], ["O", 0.5109, 0.7222, 0.9445], ["O", 0.607, 0.8983, 0.8555], ["Ti", 0.7116, 0.1613, 0.802], ["O", 0.5284, 0.4077, 0.6392], ["Ti", 0.2442, 0.286, 0.6886], ["O", 0.4711, 0.4941, 0.7196], ["O", 0.9784, 0.404, 0.8915], ["O", 0.9837, 0.0738, 0.9297], ["Ti", 0.7688, 0.3801, 0.608], ["O", 0.8984, 0.9352, 0.5587], ["Ti", 0.8371, 0.5933, 0.5294], ["O", 0.8646, 0.494, 0.8312], ["O", 0.9027, 0.422, 0.7039], ["O", 0.3434, 0.198, 0.6515], ["O", 0.9143, 0.7571, 0.8199], ["O", 0.0575, 0.884, 0.717], ["Ti", 0.5582, 0.5685, 0.5461], ["O", 0.5939, 0.442, 0.9066], ["O", 0.7301, 0.8389, 0.6208], ["O", 0.3372, 0.8464, 0.4656], ["O", 0.2876, 0.0287, 0.585], ["O", 0.4086, 0.5517, 0.8724], ["Ti", 0.0594, 0.7697, 0.6728], ["O", 0.3604, 0.5251, 0.9584], ["O", 0.2716, 0.2537, 0.8103], ["Ti", 0.9503, 0.3177, 0.8385], ["Ti", 0.7437, 0.8016, 0.847], ["Ti", 0.5475, 0.3754, 0.7467], ["O", 0.2193, 0.0029, 0.9498], ["O", 0.1406, 0.4772, 0.9421], ["Ti", 0.1306, 0.2301, 0.7823], ["O", 0.4501, 0.6452, 0.655], ["O", 0.052, 0.1504, 0.5797], ["Zr", 0.3844, 0.35, 0.6031], ["Ti", 0.8419, 0.5445, 0.892], ["O", 0.1889, 0.4307, 0.8554], ["Ti", 0.1062, 0.5288, 0.889], ["Ti", 0.3455, 0.0301, 0.6384], ["Zr", 0.5671, 0.7847, 0.6316], ["O", 0.1088, 0.2636, 0.6626], ["O", 0.1897, 0.6921, 0.649], ["Ti", 0.0704, 0.2901, 0.6055], ["O", 0.8816, 0.1553, 0.7108], ["Zr", 0.4039, 0.1741, 0.7776], ["O", 0.1446, 0.6559, 0.4658], ["Ti", 0.5724, 0.5209, 0.6736], ["Zr", 0.136, 0.0988, 0.8946], ["Zr", 0.6522, 0.0081, 0.9062], ["Zr", 0.9139, 0.0086, 0.7385], ["Ti", 0.9303, 0.9308, 0.9224], ["O", 0.6419, 0.1713, 0.4755], ["O", 0.7578, 0.6902, 0.4948], ["O", 0.7826, 0.3492, 0.4824], ["O", 0.8765, 0.8775, 0.4626], ["O", 0.7137, 0.5101, 0.5557], ["O", 0.2919, 0.0298, 0.8756], ["O", 0.9709, 0.6299, 0.8952], ["O", 0.6799, 0.4409, 0.7135], ["O", 0.4485, 0.0194, 0.5062], ["O", 0.0081, 0.3341, 0.7851], ["O", 0.2606, 0.9685, 0.6814], ["Ti", 0.4998, 0.5608, 0.9355], ["O", 0.8593, 0.149, 0.5216], ["O", 0.2484, 0.6271, 0.7235], ["O", 0.1977, 0.3747, 0.7408], ["O", 0.2899, 0.4332, 0.6607], ["O", 0.6584, 0.6836, 0.6854], ["O", 0.5519, 0.7045, 0.5766], ["O", 0.4798, 0.276, 0.9578], ["O", 0.7379, 0.6662, 0.8764], ["O", 0.423, 0.7632, 0.8089], ["O", 0.6365, 0.1699, 0.8854], ["O", 0.247, 0.1621, 0.7362], ["Zr", 0.2061, 0.9738, 0.7427], ["O", 0.803, 0.0415, 0.7874], ["O", 0.5642, 0.8674, 0.7338], ["Ti", 0.5413, 0.2936, 0.9061], ["O", 0.4329, 0.2163, 0.5664], ["Ti", 0.8728, 0.8238, 0.5971], ["O", 0.0552, 0.9123, 0.878], ["O", 0.596, 0.5497, 0.9834], ["O", 0.366, 0.9926, 0.7736], ["O", 0.1553, 0.2449, 0.9257], ["O", 0.2576, 0.1892, 0.5002], ["Ti", 0.6978, 0.779, 0.7325], ["Ti", 0.7289, 0.2381, 0.519], ["Ti", 0.3389, 0.6815, 0.8471], ["O", 0.3402, 0.7911, 0.8887], ["O", 0.0539, 0.0245, 0.4906], ["O", 0.3831, 0.3766, 0.4673], ["O", 0.8121, 0.247, 0.8371], ["O", 0.7538, 0.2808, 0.6539], ["O", 0.777, 0.9679, 0.9537], ["O", 0.4429, 0.4786, 0.5655], ["O", 0.4063, 0.3059, 0.8771], ["Ti", 0.3476, 0.9318, 0.9158], ["O", 0.8089, 0.8794, 0.7175], ["O", 0.8114, 0.496, 0.946], ["Zr", 0.521, 0.8991, 0.7938], ["Ti", 0.8001, 0.297, 0.7067], ["Ti", 0.3477, 0.412, 0.8408], ["O", 0.6991, 0.2613, 0.7576], ["O", 0.1547, 0.6672, 0.9848], ["O", 0.9475, 0.6569, 0.6787]]}, "definitions": "The barrier for holes is the channel's valence edge less the insulator's, and that for electrons is the insulator's conduction edge less the channel's. By our own rule, the glass's valence edge passes over one filled level for every 20 anions, which in oxides usually puts it 0.2 to 0.7 eV under the highest, and with nitrogen can put it further. Its conduction edge passes over up to as many empty levels that are spread over fewer than ten atoms.", "run_times": ["r²SCAN and HSE06 on the channel's crystal in our DFT code (8 atoms): 44 s on 16 vCPUs (Intel Xeon).", "melt, quench and vibrations of the glass with PET-MAD, 6 runs (105 atoms): 916 to 2,461 s each on 4 vCPUs (AMD EPYC, Intel Xeon).", "r²SCAN relaxation of the glass in our DFT code, 6 runs (105 atoms): 199 to 940 s each on 16 vCPUs (AMD EPYC, Intel Xeon).", "levels of the glass in our DFT code, once with HSE06 and twice with dielectric-dependent PBE0, 6 runs (105 atoms): 274 to 733 s each on 16 vCPUs (AMD EPYC, Intel Xeon).", "melt and quench of the insulator on the channel with PET-MAD, 10 runs (224 atoms): 957 to 1,257 s each on 16 vCPUs (AMD EPYC).", "r²SCAN relaxation of the stack in our DFT code, 10 runs (224 atoms): 175 to 385 s each on 16 vCPUs (AMD EPYC, Intel Xeon)."]}